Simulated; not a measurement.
{"series": "the reactions of one O vacancy (at O72, a vacancy of O) in a stack of amorphous HfO₂ on amorphous InGaZn₄O₇, by the reagent", "what_changes": "the reagent", "about": "These values are gathered from the members' own records, and the series may have further members that aren't given here. A pair of members is compared in the methods that have both. The methods disagree on it if two put it in opposite orders, each by more than any stated margin, and it's otherwise too close to tell if one is within that margin. Signs are counted likewise. A percentage is null where the mean size is within the margin. Agreement between methods doesn't show that they're right.", "quantities": [{"quantity": "the barrier from the start, in eV", "methods_and_checks": ["Plane-wave PAW DFT, with waves that fade out about a cutoff of 510 eV and end at 561, the one k-point (¼, ¼, ¼) and 0.01 eV of Gaussian smearing. A learned potential proposed each route, and r²SCAN and HSE06 each relaxed its ends and its elastic band, unless a member's note says otherwise. The other hybrids are single points on HSE06's path, and the other functionals on r²SCAN's. Each member has its own lowest route, so the partner atoms can differ, as well as what the series changes. A route has a start and an end. Each is this route's own local minimum, with the reactants or the products side by side, and their lowest form can lie well under it. Against 10 measured activation energies of H₂'s reaction with dangling bonds and of the H's loss, with zero-point terms, HSE06 was 0.35 eV off on average (16% of their size). That missed our marks, but beat predicting no change between like cases. The others' mean misses were: HISS 0.36 eV (17%), r²SCAN 0.39 eV (18%). At the Si and Ge of a channel, its barriers counted from H₂ in the gas were on average 0.33 eV too low (21%), and its energies to free an H atom 0.48 eV too high (18%). Some of the measured barriers count from H₂ dissolved in the oxide, which could move that first error by 0.1 eV (6%) either way. Those are all in Si, SiGe, SiC or SiO₂, and no other material's, passivant's or step's energy was checked."], "members": [{"member": "H that leaves", "note": "The step is H in the O vacancy → the vacancy + H on a nearby anion, in a cell of charge +1. In HSE06 O135 has left its own site at the end, and lies 0.8 Å from the vacancy's. So the vacancy has moved, and the energies that use the end include that move. In HSE06 and r²SCAN an atom over 5 Å away moves by over 0.4 Å between the ends, so the energies may include a change in the stack itself. The two paths differ in whether Zn60–O223 and Zn60–O74 change, so some of the functionals' spread may come from that.", "HSE06": 2.65, "HISS": 2.78}, {"member": "a proton that strips its H", "note": "The step is H in the O vacancy + H on a nearby anion → the vacancy + H₂, in a cell of charge +2. In HSE06 and r²SCAN the end's H₂ is stretched, so it is bound to the site and not free. In HSE06 the path from the end has to climb at least 0.91 eV out of a well past the top, which is more than its barrier. So no rate is given that way. In HSE06 the path passes a well of at least 0.91 eV, so it is more than one step, and only one of its tops was climbed. In r²SCAN the path passes a well of at least 0.47 eV, so it is more than one step, and only one of its tops was climbed. In r²SCAN another route's start, with the reactants placed otherwise, lies 0.17 eV under this one's, so the barrier from there is that much higher. The two paths differ in whether Hf155–O186 changes, so some of the functionals' spread may come from that.", "HSE06": 1.78, "HISS": 1.89, "r²SCAN": 1.65}], "agreement": {"margin": 0.05, "all methods": {"on_each_member's_sign": {"agree": 2, "disagree": 0}, "on_each_pair's_order": {"agree": 1, "disagree": 0}}, "HISS against HSE06": {"on_each_member's_sign": {"agree": 2, "disagree": 0}, "on_each_pair's_order": {"agree": 1, "disagree": 0}, "mean_difference": 0.12, "mean_absolute_difference_as_percent_of_the_mean_size": 5.4, "mean_absolute_difference_in_changes_between_members_as_percent_of_their_mean_size": 2.3}}}]}